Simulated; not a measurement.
{"formula": "Nb2Co2InSb", "space_group": "I-42d", "property": "spin–orbit splittings at the band edges", "method": {"name": "r²SCAN with spin–orbit coupling", "program": "dft", "known_error": "In our tests on 11 semiconductors with no atom heavier than tellurium, r²SCAN's split-off energies were typically 5% under the measured ones (in Carrier and Wei, arXiv:cond-mat/0403409), while its gaps are usually too narrow, and its spin splittings have had only one test against measurement (Sakano et al., arXiv:1205.3005)."}, "notes": ["The bands, and so the gap, were made self-consistent with spin–orbit coupling, with no atom moved.", "The remaining notes are on the crystal's structure and ground state.", "In an intermetallic compound, boride, carbide or silicide of a transition metal, the gap in r²SCAN can be too wide as well as too narrow."], "structure": {"cell": {"a": 5.924, "c": 11.856}, "sites": [["Nb", "8c", 0, 0, 0.2473], ["Co", "8d", 0.2622, 0.25, 0.125], ["In", "4a", 0, 0, 0], ["Sb", "4b", 0, 0, 0.5]], "relaxed_in": "r²SCAN", "starting_structure": "a calculated one from the Open Quantum Materials Database"}, "values": {"r²SCAN_gap_without_the_coupling_eV": 0.82, "r²SCAN_gap_with_the_coupling_eV": 0.76, "valence_top_at": "Γ", "conduction_bottom_at": "Γ", "valence_spin_splitting_meV": 0, "valence_spin_splitting_coefficient_α_eV_Å": "under 0.05", "conduction_spin_splitting_meV": 0, "conduction_spin_splitting_coefficient_α_eV_Å": 0.09}, "ground_state": {"method": "r²SCAN", "program": "dft", "energy_above_hull_meV_per_atom": 0, "magnetic_order": "none"}, "notes_on_the_results": {"notes": ["Without the coupling, neither edge is a threefold level that lies clear of the other bands, so no split-off energy is given.", "Spins at the valence edge: the band's two branches lie within 1 meV of each other. Near Γ they have no splitting that is linear in k, or one with a coefficient under 0.05 eV Å. The fit gives about 0.014, which is too small to be resolved here.", "Spins at the conduction edge: the band's two branches lie within 1 meV of each other. Near Γ they part by 2αk, with a linear coefficient α of 0.09 eV Å across [0 0 1] and next to nothing along it. The spins turn the opposite way to k as k goes round the point, in Dresselhaus's pattern. Their component along any one axis makes up at most 50% of their squared length, with each direction of k weighted by its splitting squared. Rashba's pattern makes up 0% of the spins' squared length, with the same weights."]}, "run_times": {"this_property": ["r²SCAN+SOC single point with band energies (12 atoms, 75 k-points, with a search for the band edges over many further k-points): 49 s on 16 vCPUs (AMD EPYC)."]}}